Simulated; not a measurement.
{"formula": "Al8C3N4", "space_group": "R-3m", "property": "phonon-limited electrical resistivity", "method": {"name": "An attempt at harmonic phonons and their coupling to the electrons by linear response in r²SCAN, without spin–orbit coupling, and then at the Boltzmann equation, whose result our own script scales to the converged plasma energy", "program": "dft"}, "notes": ["The DFT code relaxed the crystal again in r²SCAN, where its volume is the same. Linear response gave its harmonic phonons and their coupling to the electrons, on a mesh that stands for a supercell 13 Å wide. The electrons' smearing of 0.4 eV, with which the phonons were calculated, can hide a weak charge-density wave. For the sums over the Fermi surface, the phonons and their coupling were interpolated onto a much denser mesh."], "caution": "Some of these results are doubtful; see the notes after them.", "structure": {"cell": {"a": 3.213, "c": 55.348}, "sites": [["Al", "6c", 0, 0, 0.0627], ["Al", "6c", 0, 0, 0.1501], ["Al", "6c", 0, 0, 0.2252], ["Al", "6c", 0, 0, 0.3158], ["C", "3a", 0, 0, 0], ["C", "6c", 0, 0, 0.1901], ["N", "6c", 0, 0, 0.0958], ["N", "6c", 0, 0, 0.2826]], "relaxed_in": "r²SCAN", "starting_structure": "a measured one from the Crystallography Open Database"}, "values": {"resistivity_300K_microohm_cm": null}, "ground_state": {"method": "r²SCAN", "program": "dft", "energy_above_hull_meV_per_atom": 116, "magnetic_order": "none"}, "notes_on_the_results": {"notes": ["No value is given. Along one direction its plasma energy is only 0.046 eV, so it hardly conducts that way, and the Boltzmann equation is unsure there.", "The run's numbers follow all the same. They may be far off.", "By the Boltzmann equation, phonons give a perfect crystal 75.9 μΩ cm at 300 K, as the inverse of its mean conductivity. It is 50.6 in the plane of a and b, and 141584 along c.", "Carriers, in r²SCAN: a plasma energy of 1.91 eV, 0.09 states per eV per atom at the Fermi level, and a root mean square speed of 0.41 × 10⁶ m/s. The plasma energy is a root mean square over directions. It is 2.34 in the plane of a and b, and 0.0455 along c.", "Scattering: λ = 0.25, and λ_tr = 0.36 with each collision counted by how much it turns the current. Half of λ_tr comes from phonons under 48.6 meV. The lifetime, by Drude's formula, is 17.6 fs.", "In μΩ cm, the resistivity is 1207 λ_tr over the square of the plasma energy in eV, times 0.72 for how fully 300 K excites the phonons, and times 0.89 for the rest: the current favours the states that scatter least, and the bands change within kT of the Fermi level. With only the temperature and the phonons' excitation changed, as in Ziman's formula, it rises by 0.522% per K at 300 K, and falls to 2.8 μΩ cm at 77 K, where that formula errs high. Half of the resistivity at 77 K comes from phonons under 25.6 meV.", "The mean free path, weighted by the current, is 9.00 nm. A square wire 8 nm wide along the best of three directions at right angles would have 79.1 μΩ cm, if its walls scatter every electron diffusely. Wires in other directions may differ: in our two tests on cubic metals, they gave up to 7% more in NiAl, and about twice as much in ReO₃.", "By Drude's formula, the resistivity is scaled from the plasma energy on the Fermi surface's mesh to the converged one. The mean free path isn't scaled, and its change with the mesh isn't given. With an eighth of the points on the mesh for the Fermi surface, the resistivity comes out 4% lower, and changes by up to 4% along single directions, and the wire's differs by 6%. The full mesh's density of states is within 3% of the converged one. The phonons' own mesh wasn't refined. At q = (0, 0, 1.5) and q = (0.5, 0, 0.5) in the reciprocal axes of the cell that is given, where a distortion would double the primitive cell, the phonons are merely interpolated, so an instability there could be missed."], "on_the_method": {"known_error": "In our tests it gave 0.35 to 1.6 times the measured resistivities of 37 compounds, and typically 0.85 times. Those runs had passed the checks that this one failed."}}, "run_times": {"this_property": ["r²SCAN single point (15 atoms, 49 k-points): 7 s on 4 vCPUs (AMD EPYC).", "r²SCAN single point (15 atoms, 625 k-points): 7 s on 16 vCPUs (AMD EPYC).", "r²SCAN relaxation (15 atoms, 289 k-points, 4 steps): 7 s on 16 vCPUs (AMD EPYC).", "r²SCAN DFPT electron–phonon coupling with its ground state, Boltzmann resistivity and Eliashberg equations (15 atoms, 432 k-points, 16-point q-mesh, 8,192-point fine k- and q-mesh): 2.9 h on 60 vCPUs (Intel Xeon).", "Together these used 175 vCPU-hours."]}}